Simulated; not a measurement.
{"formula": "La3Pd7P4", "space_group": "C2/m", "property": "plasma frequency and Fermi velocity", "method": {"name": "r²SCAN", "program": "The DFT code and BoltzTraP2 26.3.1", "known_error": "In our tests on 28 metals, its plasma frequencies missed the measured ones by 13% in the median and were mostly too high, most of all in the magnets Fe and FeSn, at 1.7 and 2.6 times the measured."}, "notes": ["BoltzTraP2 interpolated the bands from 614 irreducible k-points. The sums over the Fermi surface are at 300 K, without spin–orbit coupling. The plasma frequency is Drude's, unscreened. All electrons are taken to have one mean free path λ, which isn't calculated. Correlations that make electrons heavier are left out."], "caution": "The crystal's structure or ground state is in some doubt; see the notes after the results.", "structure": {"cell": {"a": 15.814, "b": 4.135, "c": 9.276, "beta": 120.84}, "sites": [["La", "2a", 0, 0, 0], ["La", "4i", 0.3136, 0, 0.3604], ["Pd", "2c", 0, 0, 0.5], ["Pd", "4i", 0.1108, 0, 0.3496], ["Pd", "4i", 0.2934, 0, 0.9453], ["Pd", "4i", 0.5228, 0, 0.7437], ["P", "4i", 0.1167, 0, 0.8091], ["P", "4i", 0.3482, 0, 0.7349]], "relaxed_in": "r²SCAN", "starting_structure": "a calculated one from the Alexandria database"}, "values": {"plasma_frequency_eV": 2.48, "rms_fermi_velocity_1e5_m_per_s": 3.69, "resistivity_times_mean_free_path_1e-16_ohm_m2": 33.1, "lowest_plasma_frequency_eV": 1.87, "highest_plasma_frequency_eV": 3.22, "resistivity_times_mean_free_path_along_best_axis_1e-16_ohm_m2": 21.2, "resistivity_times_mean_free_path_along_worst_axis_1e-16_ohm_m2": 49.6}, "ground_state": {"method": "r²SCAN", "program": "dft", "energy_above_hull_meV_per_atom": 60, "magnetic_order": "none"}, "notes_on_the_results": {"notes": ["The plasma frequency is 3.22 eV along b, 2.14 at 5° from a and 1.87 at 5° from the normal to the ab plane, with a root mean square of 2.48. On their own k-mesh, these sums have 0.32 states per eV and atom at the Fermi level.", "The resistivity times λ is 21.2 × 10⁻¹⁶ Ω m² along b, 42.9 at 2° from the normal to the ab plane and 49.6 at 2° from a, with a harmonic mean of 33.1.", "The remaining notes are on the crystal's structure and ground state.", "The crystal's relaxation moved far from the starting structure."]}, "run_times": {"this_property": ["r²SCAN single point with band energies, 5 runs (14 atoms, 200 k-points): from 14 s (bands at 242 k-points) to 65 s (bands at 614 k-points) on 16 vCPUs, summing to 2.8 min.", "BoltzTraP2, band interpolation and Boltzmann transport, 3 runs (14 atoms, 7 bands): from 3 s (85 irreducible k-points) to 4 s (614 irreducible k-points) on 4 vCPUs (AMD EPYC), summing to 10 s.", "Together these used 46 vCPU-minutes."]}}